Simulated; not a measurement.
{"series": "The step along [010] between (100) terraces, on the (501) faces of bcc crystals", "what_changes": "the crystal", "about": "These values are gathered from the members' own records, and the series may have further members that aren't given here. A pair of members is compared in the methods that have both. The methods disagree on it if two put it in opposite orders, each by more than any stated margin, and it's otherwise too close to tell if one is within that margin. Signs are counted likewise. A percentage is null where the mean size is within the margin. Agreement between methods doesn't show that they're right.", "quantities": [{"quantity": "the step's energy, in meV/Å", "methods_and_checks": ["Single points in VASP on PBEsol's structures, each stretched to the method's own bulk lattice, at 0 K and with no reconstruction. The slabs are about 18 Å thick, with 0.3 eV of smearing. The method missed our check against 13 measured step energies: r²SCAN+rVV10 was within 20% on Cu, Ag, Pt and Pb, but far off on TiN(111) and Nb(110). Its dipoles were 28% and 76% under two measured ones."], "members": [{"member": "Mo", "note": "A numerical check moves PBEsol's 39 meV by 5 meV, so the values may be off by about as much.", "r²SCAN+rVV10": 4.6, "PBEsol": 12.6, "RPBE": 3.8, "LDA": 15.0}, {"member": "W", "note": "The energy is negative in r²SCAN+rVV10, PBEsol, RPBE and LDA, by which the unreconstructed terrace may be unstable against forming steps.", "r²SCAN+rVV10": -39.4, "PBEsol": -21.6, "RPBE": -33.9, "LDA": -17.5}], "agreement": {"margin": 3.0, "all methods": {"on_each_member's_sign": {"agree": 2, "disagree": 0}, "on_each_pair's_order": {"agree": 1, "disagree": 0}}, "PBEsol against r²SCAN+rVV10": {"on_each_member's_sign": {"agree": 2, "disagree": 0}, "on_each_pair's_order": {"agree": 1, "disagree": 0}, "mean_difference": 12.9, "mean_absolute_difference_as_percent_of_the_mean_size": 58.6, "mean_absolute_difference_in_changes_between_members_as_percent_of_their_mean_size": 22.3}, "RPBE against r²SCAN+rVV10": {"on_each_member's_sign": {"agree": 2, "disagree": 0}, "on_each_pair's_order": {"agree": 1, "disagree": 0}, "mean_difference": 2.35, "mean_absolute_difference_as_percent_of_the_mean_size": 14.3, "mean_absolute_difference_in_changes_between_members_as_percent_of_their_mean_size": 14.3}, "LDA against r²SCAN+rVV10": {"on_each_member's_sign": {"agree": 2, "disagree": 0}, "on_each_pair's_order": {"agree": 1, "disagree": 0}, "mean_difference": 16.1, "mean_absolute_difference_as_percent_of_the_mean_size": 73.4, "mean_absolute_difference_in_changes_between_members_as_percent_of_their_mean_size": 26.1}}}, {"quantity": "the step's dipole, in debye for each period", "methods_and_checks": ["Single points in VASP on PBEsol's structures, each stretched to the method's own bulk lattice, at 0 K and with no reconstruction. The slabs are about 18 Å thick, with 0.3 eV of smearing. The method missed our check against 13 measured step energies: r²SCAN+rVV10 was within 20% on Cu, Ag, Pt and Pb, but far off on TiN(111) and Nb(110). Its dipoles were 28% and 76% under two measured ones."], "members": [{"member": "Mo", "note": "A numerical check moves PBEsol's 39 meV by 5 meV, so the values may be off by about as much.", "r²SCAN+rVV10": 0.012, "PBEsol": 0.03, "RPBE": 0.01, "LDA": 0.036}, {"member": "W", "note": "The energy is negative in r²SCAN+rVV10, PBEsol, RPBE and LDA, by which the unreconstructed terrace may be unstable against forming steps.", "r²SCAN+rVV10": 0.069, "PBEsol": 0.065, "RPBE": 0.056, "LDA": 0.061}], "agreement": {"margin": 0.02, "all methods": {"on_each_member's_sign": {"agree": 1, "disagree": 0, "too_close_to_tell": 1}, "on_each_pair's_order": {"agree": 1, "disagree": 0}}, "PBEsol against r²SCAN+rVV10": {"on_each_member's_sign": {"agree": 1, "disagree": 0, "too_close_to_tell": 1}, "on_each_pair's_order": {"agree": 1, "disagree": 0}, "mean_difference": 0.007, "mean_absolute_difference_as_percent_of_the_mean_size": 27.2, "mean_absolute_difference_in_changes_between_members_as_percent_of_their_mean_size": 38.6}, "RPBE against r²SCAN+rVV10": {"on_each_member's_sign": {"agree": 1, "disagree": 0, "too_close_to_tell": 1}, "on_each_pair's_order": {"agree": 1, "disagree": 0}, "mean_difference": -0.0075, "mean_absolute_difference_as_percent_of_the_mean_size": 18.5, "mean_absolute_difference_in_changes_between_members_as_percent_of_their_mean_size": 19.3}, "LDA against r²SCAN+rVV10": {"on_each_member's_sign": {"agree": 1, "disagree": 0, "too_close_to_tell": 1}, "on_each_pair's_order": {"agree": 1, "disagree": 0}, "mean_difference": 0.008, "mean_absolute_difference_as_percent_of_the_mean_size": 39.5, "mean_absolute_difference_in_changes_between_members_as_percent_of_their_mean_size": 56.1}}}]}